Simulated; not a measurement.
{"formula": "Ba2Hf3O8", "space_group": "C2/m", "property": "point defect", "of": {"defect": "N on O's site", "site": ["O", "4i", 0.0907, 0, 0.402]}, "method": {"name": "HSE06 supercell at one k-point, with the atoms held where r²SCAN left them after a search in PBEsol, and corrected for its size", "program": "VASP 6.6.1, with our DFT code for the band gap and the permittivities, and pydefect 0.10.1 for the correction"}, "notes": ["Only the nearest neighbours are listed, so longer bonds may be left out.", "The remaining notes are on the crystal's structure and ground state.", "The gap in r²SCAN is typically 20 to 30% too narrow, by our tests."], "caution": "Some of these results are doubtful; see the notes after them.", "structure": {"cell": {"a": 12.556, "b": 6.561, "c": 5.521, "beta": 110.33}, "sites": [["Ba", "4i", 0.2811, 0, 0.8343], ["Hf", "2a", 0, 0, 0], ["Hf", "4h", 0, 0.2616, 0.5], ["O", "4i", 0.0907, 0, 0.402], ["O", "4i", 0.3995, 0, 0.5268], ["O", "8j", 0.0947, 0.2153, 0.8855]], "relaxed_in": "r²SCAN", "starting_structure": "a calculated one from the Alexandria database"}, "values": {"host_band_gap_eV": 5.7, "stable_charges": [3, 2, 0, -1], "transition_levels": [{"charges": "+3/+2", "above_valence_band_eV": 0.28, "below_conduction_band_eV": 5.42}, {"charges": "+2/0", "above_valence_band_eV": 1.54, "below_conduction_band_eV": 4.16}, {"charges": "0/-1", "above_valence_band_eV": 2.0, "below_conduction_band_eV": 3.7}]}, "ground_state": {"method": "r²SCAN", "program": "our DFT code", "energy_above_hull_meV_per_atom": 104, "magnetic_order": "none"}, "notes_on_the_results": {"notes": ["Charges from +3 to −1 were calculated, in a supercell of 65 atoms whose images lie 10.2 Å apart. There, at one mean-value k-point, away from Γ, VASP relaxed 20 defect structures with PBEsol, and then, with r²SCAN, the best at each charge that the defect held. A relaxation stops, often at its first step in the second functional, once it is predicted to gain under 4 meV more in the first or 8 meV in the second, and that gain is counted. One that runs out of steps may have up to 50 meV left. The size correction (after Kumagai and Oba) uses a static permittivity of 11.3 to 19.7 by axis. Of three sites it is on the one that is lowest at a charge of −1, by 0.21 and 0.54 eV in PBEsol. Its other charges were started only there, and on another site its levels may differ.", "VASP then ran HSE06 on five of the defect's structures and on the perfect cell, with the atoms held. Those are the states that were stable in r²SCAN or might become so, and the hybrid hasn't tested any other charge. The valence-band top is the perfect cell's highest level, moved by r²SCAN's step from its k-point to the true top, and the gap of 5.7 eV is HSE06's by our DFT code. These values leave out spin–orbit coupling, which hardly changes the ground state's gap.", "As the Fermi level rises through the gap, the defect's charge goes from +3 to +2, then 0, then −1. (+3/+2) lies 0.28 eV above the valence-band top and 5.42 eV below the conduction-band bottom. (+2/0) lies 1.54 eV above the valence-band top and 4.16 eV below the conduction-band bottom. It takes more than one electron at once (negative U), and there the charge +1 lies 0.39 eV higher. (0/−1) lies 2.00 eV above the valence-band top and 3.70 eV below the conduction-band bottom.", "Counting from the valence-band top, the study from r²SCAN's energies, in the same gap, has (+3/+2) at 0.27 eV; (+2/0) at 1.42 eV; (0/−1) at 2.04 eV.", "At a charge of −1, it has 3 Hf at 2.06 to 2.15 Å and 1 Ba at 2.72 Å, where O had 3 Hf at 2.11 to 2.23 Å and 1 Ba at 2.73 Å. At a charge of 0, with one unpaired electron and 74% of the atoms' spin on one N, it has 3 Hf at 2.17 to 2.27 Å and 1 Ba at 2.75 Å, where O had 3 Hf at 2.11 to 2.23 Å and 1 Ba at 2.73 Å. At a charge of +2, with one unpaired electron and 64% of the atoms' spin on one N, it has 1 O at 1.42 Å and 2 Hf at 2.16 to 2.19 Å, where O had 3 Hf at 2.11 to 2.23 Å and 1 Ba at 2.73 Å (of which 1 Ba is now 3.22 Å away and 1 Hf is now 2.95 Å away), and lies 0.8 Å off the site. At a charge of +3, it has 1 O at 1.28 Å and 2 Hf at 2.13 to 2.17 Å, where O had 3 Hf at 2.11 to 2.23 Å and 1 Ba at 2.73 Å (of which 1 Ba is now 3.89 Å away and 1 Hf is now 3.22 Å away), and lies 1.4 Å off the site.", "At a charge of +3, HSE06 leaves a force of 1.2 eV/Å, net of any in the perfect cell, on an atom, so that state might gain up to some tenths of an eV by relaxing.", "That near the valence-band top, and at so high a charge, (+3/+2) may not lie in the gap at all, given the error of the correction for the cell's size.", "In the study in r²SCAN, the last hole at a charge of +3 is bound hardly more deeply, if at all, than one that traps itself in the perfect crystal, which gains 0.82 eV with its self-interaction avoided. So it may belong or pass to the host, and that charge may not be stable. HSE06 often makes so wide a gap too narrow, by a few tenths of an eV or, in the widest, by over 2 eV, so levels may lie further from one edge or both than is given, and one just inside the true gap may be missed."], "on_the_method": {"known_error": "Only two deep acceptors' levels were checked, which were 0.06 and 0.13 eV deeper than measured."}}, "run_times": {"this_property": ["Our DFT code, r²SCAN single point (13 atoms, 48 k-points): 9 s on 4 vCPUs (Intel Xeon Platinum 8375C).", "Our DFT code, HSE06 single point with band energies (13 atoms, 30 k-points, bands at 5 k-points): 1.7 min on 16 vCPUs (Intel Xeon).", "Our DFT code, r²SCAN single point with band energies (13 atoms, 100 k-points, bands at 4 k-points): 18 s on 4 vCPUs (Intel Xeon).", "Our DFT code, r²SCAN DFPT Γ-point phonons, permittivity and Born charges with their ground state (13 atoms, 48 k-points, further k-points of its own for the field's response): 4 s on one H100 GPU.", "pydefect, finite-size charge corrections, 26 runs: 2 to 3 s each on 4 vCPUs, summing to 61 s.", "Its runs, timed or not, include those on the perfect crystal, and the semilocal search for the defect's structures."]}}